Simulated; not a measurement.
{"formula": "Ba8Mn8O23", "space_group": "Amm2", "property": "electric field gradients and quadrupole couplings", "method": {"name": "r²SCAN+U (U = 1.7 eV on Mn)", "program": "dft", "known_error": "In our tests on 74 crystals, none a known magnet or with a U, 83 quadrupole couplings lay typically 10% from the measured ones, but small ones can be far off, and in four salts with nearly degenerate d orbitals Fe's Mössbauer splittings were mostly 1.6 to 3 times too large."}, "notes": ["The gradients are for atoms at rest. Vzz is the tensor's principal value of largest size. A coupling is the size of eQVzz/h, for the isotope's tabulated quadrupole moment Q (Stone, IAEA, INDC(NDS)-0833, 2021). A site's number counts its element's sites in the structure's order.", "The gradients are those of the magnetic state, whose order, uneven filling of the orbitals or slight distortion can give a site a gradient or an asymmetry that the structure's symmetry forbids. Where it makes a site's atoms differ, the largest is given. An NQR line leaves out the hyperfine field of that order, which would split it.", "The remaining notes are on the crystal's structure and ground state.", "In our tests on oxides, the gap in r²SCAN with a U missed measured ones by 0.5 eV on average, and was about as often too wide as too narrow.", "r²SCAN+U can choose the wrong magnetic order, or give one to a crystal that really has none."], "caution": "The crystal's structure or ground state is in some doubt; see the notes after the results.", "structure": {"cell": {"a": 18.991, "b": 5.679, "c": 9.926}, "sites": [["Ba", "2a", 0, 0, 0], ["Ba", "2b", 0.5, 0, 0.3266], ["Ba", "4c", 0.1242, 0, 0.6662], ["Ba", "4c", 0.246, 0, -0.0015], ["Ba", "4c", 0.3638, 0, 0.6576], ["Mn", "4c", 0.064, 0, 0.3332], ["Mn", "4c", 0.1925, 0, 0.3342], ["Mn", "4c", 0.3237, 0, 0.3291], ["Mn", "4c", 0.4289, 0, -0.0033], ["O", "2a", 0, 0, 0.4815], ["O", "4c", 0.1273, 0, 0.1858], ["O", "4c", 0.255, 0, 0.4811], ["O", "4c", 0.3739, 0, 0.1692], ["O", "4d", 0, 0.2239, 0.2591], ["O", "4e", 0.5, 0.2177, 0.0497], ["O", "8f", 0.1272, 0.2238, 0.4075], ["O", "8f", 0.255, 0.2211, 0.2598], ["O", "8f", 0.3782, 0.249, 0.905]], "relaxed_in": "r²SCAN+U (U = 1.7 eV on Mn)", "starting_structure": "a calculated one from the Materials Project"}, "values": {"sites": {"Ba1": {"Vzz_1e21_V_per_m2": 10.3, "asymmetry": 0.07, "isotope": "137Ba", "quadrupole_coupling_size_MHz": 58.9, "highest_NQR_line_MHz": 29.5}, "Ba2": {"Vzz_1e21_V_per_m2": 17.8, "asymmetry": 0.26, "isotope": "137Ba", "quadrupole_coupling_size_MHz": 102, "highest_NQR_line_MHz": 51.4}, "Ba3": {"Vzz_1e21_V_per_m2": 10.8, "asymmetry": 0.05, "isotope": "137Ba", "quadrupole_coupling_size_MHz": 61.7, "highest_NQR_line_MHz": 30.9}, "Ba4": {"Vzz_1e21_V_per_m2": 6.22, "asymmetry": 0.03, "isotope": "137Ba", "quadrupole_coupling_size_MHz": 35.5, "highest_NQR_line_MHz": 17.7}, "Ba5": {"Vzz_1e21_V_per_m2": 12.9, "asymmetry": 0.01, "isotope": "137Ba", "quadrupole_coupling_size_MHz": 73.6, "highest_NQR_line_MHz": 36.8}, "Mn1": {"Vzz_1e21_V_per_m2": -1.88, "asymmetry": 0.01, "Vzz_axis": "along a", "isotope": "55Mn", "quadrupole_coupling_size_MHz": 15.0, "highest_NQR_line_MHz": 4.49}, "Mn2": {"Vzz_1e21_V_per_m2": -1.93, "asymmetry": 0.0, "Vzz_axis": "along a", "isotope": "55Mn", "quadrupole_coupling_size_MHz": 15.4, "highest_NQR_line_MHz": 4.61}, "Mn3": {"Vzz_1e21_V_per_m2": -2.05, "asymmetry": 0.04, "Vzz_axis": "towards a neighbouring O", "isotope": "55Mn", "quadrupole_coupling_size_MHz": 16.4, "highest_NQR_line_MHz": 4.91}, "Mn4": {"Vzz_1e21_V_per_m2": 0.86, "asymmetry": 0.5, "Vzz_axis": "along b", "isotope": "55Mn", "quadrupole_coupling_size_MHz": 6.9, "highest_NQR_line_MHz": 1.98}, "O1": {"Vzz_1e21_V_per_m2": -6.89, "asymmetry": 0.0, "isotope": "17O", "quadrupole_coupling_size_MHz": 4.27, "highest_NQR_line_MHz": 1.28}, "O2": {"Vzz_1e21_V_per_m2": -6.8, "asymmetry": 0.1, "isotope": "17O", "quadrupole_coupling_size_MHz": 4.21, "highest_NQR_line_MHz": 1.26}, "O3": {"Vzz_1e21_V_per_m2": -7.01, "asymmetry": 0.23, "isotope": "17O", "quadrupole_coupling_size_MHz": 4.34, "highest_NQR_line_MHz": 1.29}, "O4": {"Vzz_1e21_V_per_m2": 10.1, "asymmetry": 0.03, "isotope": "17O", "quadrupole_coupling_size_MHz": 6.22, "highest_NQR_line_MHz": 1.87}, "O5": {"Vzz_1e21_V_per_m2": -6.9, "asymmetry": 0.01, "isotope": "17O", "quadrupole_coupling_size_MHz": 4.27, "highest_NQR_line_MHz": 1.28}, "O6": {"Vzz_1e21_V_per_m2": -6.71, "asymmetry": 0.02, "isotope": "17O", "quadrupole_coupling_size_MHz": 4.16, "highest_NQR_line_MHz": 1.25}, "O7": {"Vzz_1e21_V_per_m2": -6.75, "asymmetry": 0.1, "isotope": "17O", "quadrupole_coupling_size_MHz": 4.18, "highest_NQR_line_MHz": 1.25}, "O8": {"Vzz_1e21_V_per_m2": -7.96, "asymmetry": 0.14, "isotope": "17O", "quadrupole_coupling_size_MHz": 4.92, "highest_NQR_line_MHz": 1.47}, "O9": {"Vzz_1e21_V_per_m2": 8.77, "asymmetry": 0.32, "isotope": "17O", "quadrupole_coupling_size_MHz": 5.43, "highest_NQR_line_MHz": 1.6}}}, "ground_state": {"method": "r²SCAN+U", "program": "dft", "energy_above_hull_meV_per_atom": 0, "magnetic_order": "antiferromagnetic"}, "notes_on_the_results": {"notes": ["By Löwdin's projections, Mn1's d orbitals hold 5.06 electrons, and dxy + dx²−y² − (dxz + dyz)/2 − dz² is −0.01, with z along the axis of Vzz; Mn2's d orbitals hold 5.06 electrons, and dxy + dx²−y² − (dxz + dyz)/2 − dz² is 0.00, with z along the axis of Vzz; Mn3's d orbitals hold 5.02 electrons, and dxy + dx²−y² − (dxz + dyz)/2 − dz² is −0.06, with z along the axis of Vzz. These counts move charge from anions to cations, so they compare only between sites with like neighbours, and to about 0.03 electron. A positive imbalance makes Vzz more positive, but uneven p orbitals, which aren't counted, often outweigh it.", "The remaining notes are on the crystal's structure and ground state.", "The electrons with a U may settle in several states, and this is the lowest that a search found in this cell."]}, "run_times": {"this_property": ["r²SCAN+U single point with electric field gradients (78 atoms, 48 k-points, spin-polarised): 12 min on 16 vCPUs (Intel Xeon).", "r²SCAN+U single point (78 atoms, 48 k-points, spin-polarised): 11 min on 16 vCPUs (Intel Xeon).", "Together these used 6.1 vCPU-hours."]}}